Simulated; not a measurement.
{"formula": "BiAlCrO6", "space_group": "P4_2nm", "property": "effective masses", "method": {"name": "r²SCAN without spin–orbit coupling or phonons, as the bare bands' conductivity masses, averaged over each edge's carriers at 300 K", "program": "The DFT code and BoltzTraP2 26.3.1"}, "notes": ["A carrier's mass is the harmonic mean over directions.", "The distance to the next band is the least at one k-point, among the states within 0.1 eV of the edge.", "The moments are held in their order, which a real crystal may have lost at 300 K. Another order, even of nearly the same energy, can halve or double a heavy mass.", "Values are capped at 50 mₑ. A heavier mass is only rough, and the interpolation's noise can make it far too light.", "The remaining notes are on the crystal's structure and ground state.", "r²SCAN can choose the wrong magnetic order, or give one to a crystal that really has none."], "caution": "Some of these results are doubtful; see the notes after them.", "values": {"electron_mass_mₑ": 5.2, "electron_masses_by_direction_mₑ": {"in the ab plane": 3.5, "along c": "over 50"}, "electron_density_of_states_mass_mₑ": 9.0, "effective_density_of_conduction_states_at_300_K_per_cm3": 6.8e+20, "distance_to_the_next_conduction_band_of_its_spin_eV": 0.0, "hole_mass_mₑ": 9.5, "hole_masses_by_direction_mₑ": {"in the ab plane": 6.7, "along c": "over 50"}, "hole_density_of_states_mass_mₑ": 15, "effective_density_of_valence_states_at_300_K_per_cm3": 1.4e+21, "distance_to_the_next_valence_band_of_its_spin_eV": 0.0}, "structure": {"cell": {"a": 4.56, "c": 9.142}, "sites": [["Bi", "2a", 0, 0, 0], ["Al", "2a", 0, 0, 0.3347], ["Cr", "2a", 0, 0, 0.6682], ["O", "4c", 0.1783, 0.1783, 0.4993], ["O", "4c", 0.206, 0.206, 0.1798], ["O", "4c", 0.2043, 0.2043, 0.8205]], "relaxed_in": "r²SCAN", "starting_structure": "a calculated one from the Alexandria database"}, "ground_state": {"method": "r²SCAN", "program": "dft", "energy_above_hull_meV_per_atom": 158, "magnetic_order": "antiferromagnetic"}, "notes_on_the_results": {"notes": ["Electrons: 3.55 mₑ in the ab plane and 86 along c, with a harmonic mean of 5.22. Their density-of-states mass, with all bands and valleys, is 8.98 mₑ. At the edge's own wavevector, the next band of its spin lies 0.02 eV higher. Among the states within 0.1 eV of the edge, that vertical distance falls to zero.", "Holes: 6.68 mₑ in the ab plane and 66 along c, with a harmonic mean of 9.53. Their density-of-states mass, with all bands and valleys, is 14.9 mₑ. At the edge's own wavevector, the next band of its spin lies 0.15 eV lower. Among the states within 0.1 eV of the edge, that vertical distance falls to zero.", "The gap of these bands, 0.62 eV, is well under HSE06's, 2.13, but HSE06 can overstate the gaps of such compounds, so either may be the nearer.", "The magnetic cell is twice as large as the crystal's primitive cell. That folds the bands, so the next band can be the same one, brought from another wavevector.", "The remaining notes are on the crystal's structure and ground state.", "The ground state's band edges weren't searched for again with spin–orbit coupling, so its gap with that may be too wide.", "Without a U, the gap in r²SCAN of a compound with moments on an open d shell can be several times too narrow."], "on_the_method": {"known_error": "We have no test on magnets or on bands as narrow as its electrons' and holes', whose masses depend strongly on the functional, and whose real carriers often hop as small polarons."}}, "run_times": {"this_property": ["r²SCAN single point with band energies, 6 runs (36 atoms, 100 k-points, spin-polarised): from 31 s (bands at 20 k-points) to 4.5 min (bands at 320 k-points) on 16 vCPUs (AMD EPYC), summing to 12 min.", "BoltzTraP2, band interpolation and Boltzmann transport (36 atoms, 12 bands, 206 irreducible k-points): 5 s on 4 vCPUs (AMD EPYC).", "Together these used 3.3 vCPU-hours."]}}